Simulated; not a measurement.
{"formula": "PuPd5Al2", "space_group": "I4/mmm", "property": "plasma frequency and Fermi velocity", "method": {"name": "r²SCAN", "program": "The DFT code and BoltzTraP2 26.3.1", "known_error": "In our tests on 28 metals, its plasma frequencies missed the measured ones by 13% in the median and were mostly too high, most of all in the magnets Fe and FeSn, at 1.7 and 2.6 times the measured."}, "notes": ["BoltzTraP2 interpolated the bands from 1886 irreducible k-points. The sums over the Fermi surface are at 300 K, without spin–orbit coupling, averaged over magnetic domains. The plasma frequency is Drude's, unscreened. All electrons are taken to have one mean free path λ, which isn't calculated. Correlations that make electrons heavier are left out.", "In reality an actinide's 5f bands are much changed by spin–orbit coupling and by correlation, which are left out, so these figures are only a rough guide wherever those bands reach the Fermi level.", "These are the figures of the magnetic order that is given, and can change much with that order.", "The remaining notes are on the crystal's structure and ground state.", "A partly filled 5f shell has several states in r²SCAN, and a calculation can end in one that is up to 0.1 eV per atom above the lowest, with another gap and another ranking of the magnetic orders. In our tests, r²SCAN's volumes for metals with moments on plutonium ran from 6% too small to 10% too large.", "The ground state's moments on plutonium are the spins alone, without the orbital moments that spin–orbit coupling brings. The real moments on plutonium, and their order, may be quite different, and in many such metals they vanish.", "DFT can miss strong correlation in the 5f bands of plutonium, so the real states at the Fermi level may be quite different.", "r²SCAN can give a metal moments that are too large, or that the real one lacks, and can choose the wrong order."], "caution": "The crystal's structure or ground state is in some doubt; see the notes after the results.", "values": {"plasma_frequency_eV": 3.53, "rms_fermi_velocity_1e5_m_per_s": 5.42, "resistivity_times_mean_free_path_1e-16_ohm_m2": 22.7, "lowest_plasma_frequency_eV": 2.64, "highest_plasma_frequency_eV": 3.89, "resistivity_times_mean_free_path_along_best_axis_1e-16_ohm_m2": 18.3, "resistivity_times_mean_free_path_along_worst_axis_1e-16_ohm_m2": 43.3}, "structure": {"cell": {"a": 4.144, "c": 14.986}, "sites": [["Pu", "2a", 0, 0, 0], ["Pd", "2b", 0, 0, 0.5], ["Pd", "8g", 0, 0.5, 0.1466], ["Al", "4e", 0, 0, 0.2532]], "relaxed_in": "r²SCAN", "starting_structure": "a calculated one from the Materials Project"}, "ground_state": {"method": "r²SCAN", "program": "dft", "energy_above_hull_meV_per_atom": 0, "magnetic_order": "antiferromagnetic"}, "notes_on_the_results": {"notes": ["The plasma frequency is 3.89 eV in the ab plane and 2.64 along c, with a root mean square of 3.53. On their own k-mesh, these sums have 0.26 states per eV and atom at the Fermi level.", "The resistivity times λ is 18.3 × 10⁻¹⁶ Ω m² in the ab plane and 43.3 along c, with a harmonic mean of 22.7.", "The remaining notes are on the crystal's structure and ground state.", "In its magnetic order, a distortion strains the crystal by up to 0.3% and shifts atoms by up to 0.01 Å, which is averaged out in the structure that is given."]}, "run_times": {"this_property": ["r²SCAN single point with band energies, 13 runs (16 atoms, 400 k-points, spin-polarised): from 81 s (bands at 314 k-points) to 3.3 min (bands at 320 k-points) on 16 vCPUs, summing to 31 min.", "BoltzTraP2, band interpolation and Boltzmann transport, 4 runs (16 atoms): from 4 s (14 bands, 82 irreducible k-points) to 20 s (16 bands, 1,886 irreducible k-points) on 4 vCPUs (Intel Xeon), summing to 37 s.", "Together these used 8.4 vCPU-hours."]}}